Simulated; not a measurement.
{"formula": "PdGeSeS2", "space_group": "C2/m", "property": "phonon spectrum", "method": {"name": "harmonic phonons by finite displacements in r²SCAN+rVV10", "program": "The DFT code for the forces and phonopy 4.13 for the interpolation, with our own scripts for the force constants and sums", "known_error": "In our tests of r²SCAN on insulators without moments, the highest optical frequency at Γ, without any longitudinal shift, was typically 1.3% from the measured one (91 crystals) and the entropy at 298 K 1.2% (62), with nine in ten within about 6 and 4%, but one soft polar mode was 30% too low."}, "notes": ["The force constants are from frozen waves at 6 distinct wavevectors, on a superlattice that is at least 7 Å across.", "The LO–TO splitting is from Born charges and ε∞ found by perturbation theory with r²SCAN.", "The optical frequencies at Γ are without the shift of the longitudinal modes.", "The sums over the modes are given whether or not the crystal survives to each temperature, and leave out anharmonicity and thermal expansion.", "An instability between the calculated wavevectors could be missed, as could a weak one to a uniform strain.", "The Debye temperature is that of a Debye spectrum with the same mean frequency, and can lie far from the usual one, which rests on the sound waves.", "The dispersion's lines are in the reciprocal axes of the conventional cell, and run from Γ up to the wave that doubles the primitive cell. A point with * is interpolated, which is least sure for the lowest branches, and can make a real mode imaginary. At ζ = 0 the longitudinal modes have their shift for that direction. On a superlattice under 10 Å across, a low mode with * can be off by half or more, as one was in our test of HfVGe.", "Wavevectors q are in the reciprocal axes of the conventional cell.", "The remaining notes are on the crystal's structure and ground state.", "The gap in r²SCAN+rVV10 is typically 20 to 30% too narrow, by our tests."], "caution": "Some of these results are doubtful; see the notes after them.", "values": {"has_imaginary_modes": false, "highest_frequency_cm-1": 419, "optical_frequencies_at_gamma_cm-1": [40, 44, 50, 65, 84, 91, 103, 124, 126, 135, 148, 210, 212, 223, 227, 241, 254, 287, 294, 316, 317, 352, 354, 375, 387, 403, 415], "highest_longitudinal_frequency_at_gamma_cm-1": 416, "frequencies_at_zone_boundary_cm-1": {"q = (0, 0, 1/2)": [16, 27, 28, 34, 46, 52, 67, 79, 92, 111, 118, 125, 128, 146, 210, 212, 224, 228, 242, 254, 288, 294, 317, 318, 350, 355, 375, 387, 413, 419], "q = (1, 0, 0)": [18, 22, 36, 48, 49, 56, 63, 79, 95, 108, 119, 126, 140, 141, 210, 213, 223, 227, 238, 250, 289, 297, 315, 317, 349, 356, 375, 394, 405, 412], "q = (1, 0, 1/2)": [23, 26, 42, 46, 50, 59, 62, 85, 90, 107, 116, 125, 135, 146, 209, 213, 225, 227, 236, 250, 290, 296, 316, 318, 350, 355, 374, 388, 411, 414], "q = (1/2, 1/2, 0)": [60, 90, 92, 94, 101, 111, 117, 124, 129, 144, 144, 152, 181, 188, 205, 213, 234, 236, 243, 250, 275, 280, 328, 329, 359, 360, 367, 376, 382, 385], "q = (1/2, 1/2, 1/2)": [62, 90, 91, 93, 94, 115, 126, 126, 134, 142, 143, 147, 179, 187, 205, 213, 234, 237, 243, 250, 276, 282, 329, 330, 359, 360, 366, 375, 383, 385]}, "dispersion_cm-1": {"(ζ, 0, 0)": {"ζ = 0": [0, 0, 0, 40, 44, 50, 65, 84, 91, 103, 124, 126, 136, 148, 210, 212, 223, 227, 242, 254, 287, 298, 316, 317, 352, 354, 375, 392, 403, 415], "ζ = 1/2*": [12, 15, 29, 41, 50, 50, 63, 81, 94, 105, 122, 127, 138, 145, 210, 213, 223, 227, 239, 252, 288, 298, 316, 317, 350, 356, 375, 393, 405, 413], "ζ = 1": [18, 22, 36, 48, 49, 56, 63, 79, 95, 108, 119, 126, 140, 141, 210, 213, 223, 227, 238, 250, 289, 297, 315, 317, 349, 356, 375, 394, 405, 412]}, "(0, ζ, 0)": {"ζ = 0": [0, 0, 0, 40, 44, 50, 65, 84, 91, 103, 124, 126, 135, 148, 211, 212, 223, 227, 241, 254, 287, 294, 316, 325, 354, 373, 375, 387, 403, 415], "ζ = 1/2*": [60, 91, 92, 94, 101, 111, 117, 124, 130, 144, 144, 152, 181, 188, 205, 214, 234, 236, 243, 250, 275, 280, 328, 329, 359, 361, 366, 376, 382, 385], "ζ = 1": [18, 22, 36, 48, 49, 56, 63, 79, 95, 108, 119, 126, 140, 141, 210, 213, 223, 227, 238, 250, 289, 297, 315, 317, 349, 356, 375, 394, 405, 412]}, "(0, 0, ζ)": {"ζ = 0": [0, 0, 0, 40, 44, 50, 65, 84, 91, 103, 124, 126, 136, 148, 210, 212, 223, 227, 241, 254, 287, 296, 316, 317, 352, 354, 375, 389, 415, 415], "ζ = 1/4*": [8, 18, 22, 36, 45, 51, 66, 81, 91, 107, 120, 126, 132, 147, 210, 212, 223, 228, 242, 254, 287, 295, 317, 317, 351, 355, 375, 388, 413, 417], "ζ = 1/2": [16, 27, 28, 34, 46, 52, 67, 79, 92, 111, 118, 125, 128, 146, 210, 212, 224, 228, 242, 254, 288, 294, 317, 318, 350, 355, 375, 387, 413, 419]}}, "density_of_states": {"bin_width_cm-1": 25, "percent_of_modes": [1, 4, 7, 9, 12, 9, 3, 2, 10, 9, 1, 7, 3, 4, 10, 8, 2]}, "mean_frequency_cm-1": 210, "mean_frequency_by_element_cm-1": {"Pd": 151, "Ge": 203, "Se": 170, "S": 264}, "debye_temperature_of_the_mean_frequency_K": 404, "widest_gap_cm-1": 21, "branch_groups": [{"branches": 14, "range_cm-1": [0, 188], "kinetic_energy_percent": {"Pd": 28, "S": 27, "Ge": 25, "Se": 20}}, {"branches": 6, "range_cm-1": [205, 254], "kinetic_energy_percent": {"Se": 51, "Pd": 21, "S": 19}}, {"branches": 2, "range_cm-1": [275, 298], "kinetic_energy_percent": {"S": 56, "Pd": 23, "Ge": 14}}, {"branches": 2, "range_cm-1": [315, 330], "kinetic_energy_percent": {"S": 77, "Pd": 19}}, {"branches": 6, "range_cm-1": [349, 419], "kinetic_energy_percent": {"S": 73, "Ge": 26}}], "zero_point_energy_meV_per_atom": 39.1, "vibrational_free_energy_meV_per_atom": {"50 K": 39, "100 K": 35, "200 K": 18, "298 K": -9, "600 K": -133, "1000 K": -356}, "vibrational_entropy_J_per_K_mol_atoms": {"50 K": 3.6, "100 K": 10.3, "200 K": 22.0, "298 K": 30.5, "600 K": 47.0, "1000 K": 59.5}, "isochoric_heat_capacity_J_per_K_mol_atoms": {"50 K": 6.3, "100 K": 13.2, "200 K": 20.1, "298 K": 22.5, "600 K": 24.3, "1000 K": 24.7}, "isochoric_specific_heat_at_298_K_J_per_g_K": 0.349, "mean_on_site_force_constant_N_per_m": {"Pd": 190, "Ge": 241, "Se": 161, "S": 156}, "rms_displacement_along_one_axis_at_298_K_Å": {"Pd": 0.107, "Ge": 0.111, "Se": 0.111, "S": 0.118}, "rms_displacement_along_one_axis_at_0_K_Å": {"Pd": 0.039, "Ge": 0.043, "Se": 0.043, "S": 0.054}, "rms_displacement_by_axis_at_298_K_Å": {"Pd": {"a": 0.132, "b": 0.084, "c": 0.104}, "Ge": {"a": 0.137, "b": 0.086, "c": 0.109}, "Se": {"a": 0.137, "b": 0.091, "c": 0.106}, "S": {"a": 0.152, "b": 0.09, "c": 0.113}}}, "structure": {"cell": {"a": 14.324, "b": 3.502, "c": 9.364, "beta": 107.33}, "sites": [["Pd", "4i", 0.1174, 0, 0.4823], ["Ge", "4i", 0.4152, 0, 0.1904], ["Se", "4i", 0.4118, 0, 0.7071], ["S", "4i", 0.1294, 0, 0.9646], ["S", "4i", 0.3251, 0, 0.3476]], "relaxed_in": "r²SCAN+rVV10", "starting_structure": "a calculated one from the Open Quantum Materials Database"}, "ground_state": {"method": "r²SCAN+rVV10", "program": "dft", "energy_above_hull_meV_per_atom": 2, "magnetic_order": "none"}, "notes_on_the_results": {"notes": ["The zone's boundary is listed only where a wave doubles the cell. The softest mode there has 34% of its kinetic energy on Ge, 32% on S and 29% on Se, and moves the atoms mostly along a. S moves furthest.", "The displacements are rough, since they rest on long waves that slide layers, chains or molecules past one another."]}, "run_times": {"this_property": ["r²SCAN+rVV10 single point, 83 runs: from 11 s (10 atoms, 168 k-points) to 66 s (20 atoms, 84 k-points) on 16 vCPUs, summing to 48 min.", "r²SCAN DFPT permittivity and Born charges with their ground state (10 atoms, 60 k-points, further k-points of its own for the field's response): 25 s on 16 vCPUs (AMD EPYC).", "phonopy, phonon spectrum and thermal properties from given force constants (10 atoms): 3 s on 4 vCPUs (AMD EPYC).", "phonopy, phonon density of states from given force constants (10 atoms): 2 s on 4 vCPUs (AMD EPYC).", "phonopy, phonon dispersion from given force constants (10 atoms): 1 s on 4 vCPUs (AMD EPYC).", "Together these used 13 vCPU-hours."]}}